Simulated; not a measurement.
{"formula": "V2Cr2Al", "space_group": "R-3m", "property": "optical response and colour of a metal", "method": {"name": "r²SCAN", "program": "dft", "known_error": "In our tests on 21 metals, its reflectance near 633 nm missed the measured one by 4 percentage points in the median, but by 19 to 28 in copper, TiN and AuAl₂, and in an earlier test by 38 in VN."}, "notes": ["The spectrum is that of independent particles, without local fields or spin–orbit coupling. The free electrons' damping isn't calculated, but taken as 0.1 eV. The transitions between bands are smeared by 0.1 eV, and their lifetimes, which would smooth peaks and dips, are left out.", "A reflectance is a flat surface's at normal incidence, and the colour is that of its mirror reflection in daylight. They and ε are means over polarisations. The film is free-standing and has that mean ε, and the sunlight is AM1.5G. The sphere is far smaller than the wavelength, and a value for a range is a mean over photon energy.", "These are the figures of the magnetic order that is given, and can change much with that order. The plasma energy and colour can be far off if the moments are false.", "The lowest plasmon is taken as the first energy at which ε₁ rises through zero with an ε₂ under 2, or under 5 if that zero is sharp. The strongest peak of energy loss can lie far higher. Over 8 eV ε₁ often grazes zero, so the plasmon can be many eV wide, and another zero could have counted. Its energy hasn't been tested against measurement.", "The remaining notes are on the crystal's structure and ground state.", "r²SCAN puts the magnetic metals Cr, Fe and Co too low in energy beside many of their compounds, so one that has been made can seem unstable, most of all where that element is among its competing phases.", "r²SCAN can give a metal moments that are too large, or that the real one lacks, and can choose the wrong order."], "values": {"unscreened_plasma_energy_of_free_electrons_eV": 2.47, "least_unscreened_plasma_energy_over_polarisations_eV": 2.06, "polarisation_of_plasmon_and_onset": "across c", "lowest_plasmon_eV": 16.69, "interband_onset_eV": null, "reflectance_percent": {"450 nm": 55, "550 nm": 57, "633 nm": 54, "650 nm": 53}, "permittivity_at_633_nm": {"ε1": 21, "ε2": 26}, "interband_ε2": {"0.5 eV": 58, "0.75 eV": 46, "1 eV": 26, "1.25 eV": 12, "1.5 eV": 11, "2 eV": 28, "3 eV": 27, "5 eV": 9.4}, "colour_CIELAB": {"L*": 80, "a*": -2, "b*": 1, "C*": 2}, "sunlight_absorbed_by_an_opaque_piece_percent": 46, "daylight_through_a_10_nm_film_percent": 14, "width_of_hyperbolic_range_eV": 0.0, "absorption_of_a_small_sphere_in_water_um2_per_um3": {"400 to 700 nm": 8.0, "700 to 1350 nm": 5.1}, "mean_interband_ε2_from_800_to_2500_nm": 28}, "structure": {"cell": {"a": 4.239, "c": 13}, "sites": [["V", "6c", 0, 0, 0.2092], ["Cr", "6c", 0, 0, 0.4076], ["Al", "3a", 0, 0, 0]], "relaxed_in": "r²SCAN", "starting_structure": "a calculated one from the Alexandria database"}, "ground_state": {"method": "r²SCAN", "program": "dft", "energy_above_hull_meV_per_atom": 82, "magnetic_order": "antiferromagnetic"}, "notes_on_the_results": {"notes": ["The free electrons' plasma energy is 2.47 eV (2.6 across c and 2.1 along c). The plasmon is given for light polarised across c, where the crystal conducts best. That polarisation's ε₁ first rises through zero at 1.20 eV, but with an ε₂ of 14 that is too damped to count as a plasmon. The lowest zero that is sharp, or has little loss, is the plasmon at 16.69 eV.", "Up to 8 eV, the mean ε₂ of the transitions between bands has a local peak of 31 at 2.2 eV. For light polarised across c, the ε₂ of the transitions between bands is already over 1 at 0.3 eV, the lowest energy that is looked at, so no onset is given. A clear window, in which it stays under 1 just above the plasmon, is looked for only where the plasmon lies under 5 eV.", "Between 0.5 and 5 eV, a small sphere of it in water absorbs with its most prominent peak at 1.23 eV, where its cross-section for each volume is 8.9 μm² per μm³ and ε is 1.3 + 12i for the polarisation that absorbs most. By 5 eV that cross-section has risen further, to 52. The sphere's plasmon needs ε₁ near −3.5 and a small ε₂.", "From 3.01 eV to 3.20 eV, ε₁ is negative for one polarisation and positive for another. But to count as hyperbolic it has to be larger in size than ε₂ in both, and no such range is 0.05 eV wide. Within that stretch it comes nearest at 3.08 eV, where ε is −2.4 + 27i across c and 2.2 + 26i along c."]}, "run_times": {"this_property": ["r²SCAN single point with independent-particle optics (10 atoms, 722 k-points, 361-point k-mesh for the optics, 141 bands, k·p interpolation between the k-points, spin-polarised): 61 s on 16 vCPUs (AMD EPYC)."]}}